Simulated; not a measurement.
{"formula": "C10H4N2S4", "space_group": "P2_1/c", "property": "band gap", "method": {"name": "HSE06, without phonons or spin–orbit coupling, but for the values that name the coupling", "program": "dft", "known_error": ""}, "structure": {"cell": {"a": 3.842, "b": 16.675, "c": 9.162, "beta": 113.4}, "sites": [["C", "4e", 0.0949, 0.0255, 0.0674], ["C", "4e", 0.1562, 0.013, 0.2247], ["C", "4e", 0.3331, 0.0782, 0.3242], ["C", "4e", 0.3909, 0.2006, 0.7214], ["C", "4e", 0.4077, 0.1402, 0.2421], ["H", "4e", 0.066, 0.5408, 0.7663], ["H", "4e", 0.3992, 0.0809, 0.4504], ["N", "4e", 0.2157, 0.1463, 0.65], ["S", "4e", 0.2685, 0.1182, 0.0429], ["S", "4e", 0.3287, 0.7255, 0.1685]], "relaxed_in": "r²SCAN+rVV10", "starting_structure": "a measured one from the Crystallography Open Database"}, "values": {"band_gap_eV": 3.05, "gap_type": "direct", "valence_top_at": "Γ", "conduction_bottom_at": "Γ", "least_direct_gap_eV": 3.05, "band_gap_with_spin_orbit_eV": 3.05}, "ground_state": {"method": "r²SCAN+rVV10", "program": "dft", "energy_above_hull_meV_per_atom": 367, "band_gap_eV": 2.44, "magnetic_order": "none"}, "notes_on_the_results": {"notes": ["Spin–orbit coupling doesn't change the gap in r²SCAN on this structure, and so is taken not to change HSE06's.", "The remaining notes are on the crystal's structure and ground state.", "Its volume ends 5% smaller than in the measured structure from which it began. The calculation leaves out thermal and zero-point expansion."]}, "run_times": {"this_property": ["HSE06 single point with band energies (40 atoms, 24 k-points, bands at 6 k-points): 25 s on 32 vCPUs (AMD EPYC).", "r²SCAN single point (40 atoms, 16 k-points): 14 s on 4 vCPUs (AMD EPYC).", "r²SCAN single point (40 atoms, 80 k-points): 12 s on 16 vCPUs (AMD EPYC).", "r²SCAN single point with band energies, 2 runs (40 atoms, 16 k-points): 5 s (bands at 6 k-points) and 13 s (bands at 40 k-points) on 16 vCPUs (AMD EPYC).", "r²SCAN+SOC single point with band energies (40 atoms, 16 k-points, with a search for the band edges over many further k-points): 19 s on 16 vCPUs (AMD EPYC).", "Together these used 27 vCPU-minutes.", "Of these, the runs added for a study of the band edges with spin–orbit coupling (methods run: r²SCAN, r²SCAN+SOC) used 14 vCPU-minutes.", "A calculation may also rest on runs that weren't added for it."]}}